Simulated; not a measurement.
{"formula": "CsVI3", "space_group": "P6_3/mmc", "property": "electronic permittivity and Born charges", "method": {"name": "HSE06 perturbation theory, with the ions held, on the structure from r²SCAN+U+rVV10 (U = 1 eV on V), in its magnetic order and averaged over that order's domains", "program": "dft", "known_error": "In our tests of HSE06 on 15 magnetic insulators, beside four in which it gave no value or didn't finish, the electronic permittivity was typically 6% from the measured one, and no crystal's mean error was much over 10%, except in two compounds of Eu, whose values were 20 and 51% too high."}, "notes": ["The indices and the reflectance, at normal incidence, hold well below the gap and above the vibrations, and the polarisability is by Clausius and Mossotti's relation. A single permittivity is a mean over directions, and the single index and the reflectance follow from the mean electronic permittivity. The principal indices are listed lowest first, and the birefringence is their spread.", "Tensors have x along a and y in the plane of a and b, and a Born tensor is that of the atom at its site's listed position, with a row for each direction of the field.", "The structure's stability wasn't tested in HSE06.", "The values leave out spin–orbit coupling.", "The remaining notes are on the crystal's structure and ground state.", "In our tests on five chlorides and bromides, the gap in r²SCAN with a U was up to 1.5 eV too narrow.", "r²SCAN+U+rVV10 can choose the wrong magnetic order, or give one to a crystal that really has none."], "values": {"electronic_permittivity": 3.78, "refractive_index": 1.94, "principal_refractive_indices": [1.918, 1.918, 1.995], "birefringence": 0.078, "reflectance_below_the_gap": 0.103, "electronic_polarisability_Å3_per_formula_unit": 22.1, "electronic_permittivity_tensor": [[3.68, 0, 0], [0, 3.68, 0], [0, 0, 3.98]], "born_charges_e": [{"site": "Cs", "mean": 1.46, "tensor": [[1.51, 0, 0], [0, 1.51, 0], [0, 0, 1.36]]}, {"site": "V", "mean": 1.51, "tensor": [[1.26, 0, 0], [0, 1.26, 0], [0, 0, 2.0]]}, {"site": "I", "mean": -0.99, "tensor": [[-0.6, 0, 0], [0, -1.26, 0], [0, 0, -1.12]]}]}, "structure": {"cell": {"a": 8.11, "c": 6.765}, "sites": [["Cs", "2c", "1/3", "2/3", 0.25], ["V", "2a", 0, 0, 0], ["I", "6h", 0.8358, 0.6716, 0.25]], "relaxed_in": "r²SCAN+U+rVV10 (U = 1 eV on V)", "starting_structure": "a measured one from the Crystallography Open Database"}, "ground_state": {"method": "r²SCAN+U+rVV10", "program": "dft", "energy_above_hull_meV_per_atom": 0, "magnetic_order": "antiferromagnetic"}, "run_times": {"this_property": ["HSE06 single point (20 atoms, 8 k-points, spin-polarised): 43 s on 16 vCPUs (AMD EPYC).", "HSE06 DFPT permittivity and Born charges with their ground state (20 atoms, 8 k-points, further k-points of its own for the field's response, spin-polarised): 13 min on 32 vCPUs (AMD EPYC).", "Together these used 7.0 vCPU-hours."]}}